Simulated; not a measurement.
{"series": "Ions by the loss of X from Zr(OMe)3X, in the gas", "what_changes": "the ligand X", "about": "These values are gathered from the members' own records, and the series may have further members that aren't given here. A pair of members is compared in the methods that have both. The methods disagree on it if two put it in opposite orders, each by more than any stated margin, and it's otherwise too close to tell if one is within that margin. Signs are counted likewise. A percentage is null where the mean size is within the margin. Agreement between methods doesn't show that they're right.", "quantities": [{"quantity": "the threshold at 0 K of dissociative attachment, with the electron on what is lost, in eV", "methods_and_checks": ["A threshold is the least energy that an electron has to bring for the parts at rest, with no barrier or resonance calculated, and a negative one means that the step gives out energy. Single points in PySCF, in a triple-zeta basis with diffuse functions (quadruple zeta for CCSD(T)), on ωB97X-D3(BJ) structures, with a shared spin–orbit shift and, unless the value is vertical, zero-point energy. A member may never have been made. Each ion has the lowest form that any start reached. Other isomers weren't searched for, and may lie lower. Thresholds of attachment aren't checked against measurements."], "members": [{"member": "e⁻ + Zr(iPr)(OMe)3 → Zr(OMe)3 + iPr⁻ (X = iPr, isopropyl)", "ωB97M-V": 2.95, "PBE0-D3(BJ)": 2.94, "r²SCAN-D4": 2.82, "B2GP-PLYP-D3(BJ)": 3.03}, {"member": "e⁻ + Zr(tBu)(OMe)3 → Zr(OMe)3 + tBu⁻ (X = tBu, tert-butyl)", "ωB97M-V": 2.74, "PBE0-D3(BJ)": 2.7, "r²SCAN-D4": 2.56, "B2GP-PLYP-D3(BJ)": 2.81}, {"member": "e⁻ + Zr(CF3)(OMe)3 → Zr(OMe)3 + CF3⁻ (X = CF3, trifluoromethyl)", "ωB97M-V": 1.49, "PBE0-D3(BJ)": 1.58, "r²SCAN-D4": 1.52, "B2GP-PLYP-D3(BJ)": 1.59}, {"member": "e⁻ + Zr(vinyl)(OMe)3 → Zr(OMe)3 + C2H3⁻ (X = vinyl, vinyl)", "ωB97M-V": 2.74, "PBE0-D3(BJ)": 2.8, "r²SCAN-D4": 2.72, "B2GP-PLYP-D3(BJ)": 2.87}, {"member": "e⁻ + ZrPh(OMe)3 → Zr(OMe)3 + Ph⁻ (X = Ph)", "ωB97M-V": 2.41, "PBE0-D3(BJ)": 2.48, "r²SCAN-D4": 2.39, "B2GP-PLYP-D3(BJ)": 2.57}, {"member": "e⁻ + Zr(SiH3)(OMe)3 → Zr(OMe)3 + SiH3⁻ (X = SiH3, silyl)", "ωB97M-V": 1.24, "PBE0-D3(BJ)": 1.29, "r²SCAN-D4": 1.21, "B2GP-PLYP-D3(BJ)": 1.46}, {"member": "e⁻ + Zr(SiMe3)(OMe)3 → Zr(OMe)3 + SiMe3⁻ (X = SiMe3, trimethylsilyl)", "ωB97M-V": 1.65, "PBE0-D3(BJ)": 1.74, "r²SCAN-D4": 1.63, "B2GP-PLYP-D3(BJ)": 1.83}, {"member": "e⁻ + ZrCl(OMe)3 → Zr(OMe)3 + Cl⁻ (X = Cl)", "ωB97M-V": 1.61, "PBE0-D3(BJ)": 1.61, "r²SCAN-D4": 1.6, "B2GP-PLYP-D3(BJ)": 1.71}, {"member": "e⁻ + Zr(NCO)(OMe)3 → Zr(OMe)3 + NCO⁻ (X = NCO, isocyanato)", "ωB97M-V": 1.74, "PBE0-D3(BJ)": 1.77, "r²SCAN-D4": 1.75, "B2GP-PLYP-D3(BJ)": 1.82}, {"member": "e⁻ + Zr(NHMe)(OMe)3 → Zr(OMe)3 + NHMe⁻ (X = NHMe, methylamido)", "ωB97M-V": 3.47, "PBE0-D3(BJ)": 3.46, "r²SCAN-D4": 3.38, "B2GP-PLYP-D3(BJ)": 3.55}, {"member": "e⁻ + Zr(NHtBu)(OMe)3 → Zr(OMe)3 + NHtBu⁻ (X = NHtBu, tert-butylamido)", "ωB97M-V": 3.28, "PBE0-D3(BJ)": 3.26, "r²SCAN-D4": 3.14, "B2GP-PLYP-D3(BJ)": 3.35}, {"member": "e⁻ + Zr(OMe)4 → Zr(OMe)3 + OCH3⁻ (X = OMe, methoxo)", "ωB97M-V": 3.35, "PBE0-D3(BJ)": 3.27, "r²SCAN-D4": 3.21, "B2GP-PLYP-D3(BJ)": 3.42, "CCSD(T)": 3.39}, {"member": "e⁻ + Zr(OMe)3(OSiMe3) → Zr(OMe)3 + OSiMe3⁻ (X = OSiMe3, trimethylsiloxo)", "ωB97M-V": 2.79, "PBE0-D3(BJ)": 2.77, "r²SCAN-D4": 2.68, "B2GP-PLYP-D3(BJ)": 2.86}, {"member": "e⁻ + Zr(OMe)3(SMe) → Zr(OMe)3 + SMe⁻ (X = SMe, methanethiolato)", "ωB97M-V": 1.83, "PBE0-D3(BJ)": 1.87, "r²SCAN-D4": 1.85, "B2GP-PLYP-D3(BJ)": 1.99}], "agreement": {"margin": 0.05, "all methods": {"on_each_member's_sign": {"agree": 14, "disagree": 0}, "on_each_pair's_order": {"agree": 84, "disagree": 0, "too_close_to_tell": 7}}, "PBE0-D3(BJ) against ωB97M-V": {"on_each_member's_sign": {"agree": 14, "disagree": 0}, "on_each_pair's_order": {"agree": 84, "disagree": 0, "too_close_to_tell": 7}, "mean_difference": 0.0179, "mean_absolute_difference_as_percent_of_the_mean_size": 1.8, "mean_absolute_difference_in_changes_between_members_as_percent_of_their_mean_size": 6.7}, "r²SCAN-D4 against ωB97M-V": {"on_each_member's_sign": {"agree": 14, "disagree": 0}, "on_each_pair's_order": {"agree": 87, "disagree": 0, "too_close_to_tell": 4}, "mean_difference": -0.0593, "mean_absolute_difference_as_percent_of_the_mean_size": 2.9, "mean_absolute_difference_in_changes_between_members_as_percent_of_their_mean_size": 9.0}, "B2GP-PLYP-D3(BJ) against ωB97M-V": {"on_each_member's_sign": {"agree": 14, "disagree": 0}, "on_each_pair's_order": {"agree": 86, "disagree": 0, "too_close_to_tell": 5}, "mean_difference": 0.112, "mean_absolute_difference_as_percent_of_the_mean_size": 4.7, "mean_absolute_difference_in_changes_between_members_as_percent_of_their_mean_size": 6.0}}}, {"quantity": "the threshold at 0 K of dissociative ionisation, in eV", "methods_and_checks": ["A threshold is the least energy that an electron has to bring for the parts at rest, with no barrier or resonance calculated, and a negative one means that the step gives out energy. Single points in PySCF, in a triple-zeta basis with diffuse functions (quadruple zeta for CCSD(T)), on ωB97X-D3(BJ) structures, with a shared spin–orbit shift and, unless the value is vertical, zero-point energy. A member may never have been made. Each ion has the lowest form that any start reached. Other isomers weren't searched for, and may lie lower. The check that follows covers only the members that are marked as within it. On 16 measured thresholds of dissociative ionisation (of halomethanes, three hydrides and three carbonyls), ωB97M-V is off by a mean of 0.25 eV (2.1%), which passes the limit of 3% that was set beforehand, as do its trends."], "members": [{"member": "e⁻ + Zr(iPr)(OMe)3 → Zr(OMe)3⁺ + iPr + 2 e⁻ (X = iPr, isopropyl)", "ωB97M-V": 8.53, "PBE0-D3(BJ)": 8.41, "r²SCAN-D4": 8.27, "B2GP-PLYP-D3(BJ)": 8.5}, {"member": "e⁻ + Zr(tBu)(OMe)3 → Zr(OMe)3⁺ + tBu + 2 e⁻ (X = tBu, tert-butyl)", "ωB97M-V": 8.48, "PBE0-D3(BJ)": 8.33, "r²SCAN-D4": 8.19, "B2GP-PLYP-D3(BJ)": 8.48}, {"member": "e⁻ + Zr(CF3)(OMe)3 → Zr(OMe)3⁺ + CF3 + 2 e⁻ (X = CF3, trifluoromethyl)", "ωB97M-V": 9.21, "PBE0-D3(BJ)": 8.95, "r²SCAN-D4": 8.89, "B2GP-PLYP-D3(BJ)": 9.07}, {"member": "e⁻ + Zr(vinyl)(OMe)3 → Zr(OMe)3⁺ + C2H3 + 2 e⁻ (X = vinyl, vinyl)", "ωB97M-V": 9.32, "PBE0-D3(BJ)": 9.19, "r²SCAN-D4": 9.04, "B2GP-PLYP-D3(BJ)": 9.29}, {"member": "e⁻ + ZrPh(OMe)3 → Zr(OMe)3⁺ + Ph + 2 e⁻ (X = Ph)", "ωB97M-V": 9.41, "PBE0-D3(BJ)": 9.27, "r²SCAN-D4": 9.11, "B2GP-PLYP-D3(BJ)": 9.44}, {"member": "e⁻ + Zr(SiH3)(OMe)3 → Zr(OMe)3⁺ + SiH3 + 2 e⁻ (X = SiH3, silyl)", "ωB97M-V": 8.56, "PBE0-D3(BJ)": 8.48, "r²SCAN-D4": 8.35, "B2GP-PLYP-D3(BJ)": 8.52}, {"member": "e⁻ + Zr(SiMe3)(OMe)3 → Zr(OMe)3⁺ + SiMe3 + 2 e⁻ (X = SiMe3, trimethylsilyl)", "ωB97M-V": 8.45, "PBE0-D3(BJ)": 8.33, "r²SCAN-D4": 8.18, "B2GP-PLYP-D3(BJ)": 8.42}, {"member": "e⁻ + ZrCl(OMe)3 → Zr(OMe)3⁺ + Cl + 2 e⁻ (X = Cl)", "ωB97M-V": 11.07, "PBE0-D3(BJ)": 11.0, "r²SCAN-D4": 11.03, "B2GP-PLYP-D3(BJ)": 11.04}, {"member": "e⁻ + Zr(NCO)(OMe)3 → Zr(OMe)3⁺ + NCO + 2 e⁻ (X = NCO, isocyanato)", "ωB97M-V": 11.1, "PBE0-D3(BJ)": 11.05, "r²SCAN-D4": 10.97, "B2GP-PLYP-D3(BJ)": 11.23}, {"member": "e⁻ + Zr(NHMe)(OMe)3 → Zr(OMe)3⁺ + NHMe + 2 e⁻ (X = NHMe, methylamido)", "ωB97M-V": 9.73, "PBE0-D3(BJ)": 9.6, "r²SCAN-D4": 9.5, "B2GP-PLYP-D3(BJ)": 9.72}, {"member": "e⁻ + Zr(NHtBu)(OMe)3 → Zr(OMe)3⁺ + NHtBu + 2 e⁻ (X = NHtBu, tert-butylamido)", "ωB97M-V": 9.89, "PBE0-D3(BJ)": 9.74, "r²SCAN-D4": 9.63, "B2GP-PLYP-D3(BJ)": 9.89}, {"member": "e⁻ + Zr(OMe)4 → Zr(OMe)3⁺ + OCH3 + 2 e⁻ (X = OMe, methoxo)", "ωB97M-V": 10.69, "PBE0-D3(BJ)": 10.52, "r²SCAN-D4": 10.47, "B2GP-PLYP-D3(BJ)": 10.73, "CCSD(T)": 10.82}, {"member": "e⁻ + Zr(OMe)3(OSiMe3) → Zr(OMe)3⁺ + OSiMe3 + 2 e⁻ (X = OSiMe3, trimethylsiloxo)", "ωB97M-V": 11.55, "PBE0-D3(BJ)": 11.38, "r²SCAN-D4": 11.32, "B2GP-PLYP-D3(BJ)": 11.64}, {"member": "e⁻ + Zr(OMe)3(SMe) → Zr(OMe)3⁺ + SMe + 2 e⁻ (X = SMe, methanethiolato)", "ωB97M-V": 9.5, "PBE0-D3(BJ)": 9.44, "r²SCAN-D4": 9.41, "B2GP-PLYP-D3(BJ)": 9.53}], "agreement": {"margin": 0.05, "all methods": {"on_each_member's_sign": {"agree": 14, "disagree": 0}, "on_each_pair's_order": {"agree": 86, "disagree": 1, "too_close_to_tell": 4}}, "PBE0-D3(BJ) against ωB97M-V": {"on_each_member's_sign": {"agree": 14, "disagree": 0}, "on_each_pair's_order": {"agree": 87, "disagree": 0, "too_close_to_tell": 4}, "mean_difference": -0.129, "mean_absolute_difference_as_percent_of_the_mean_size": 1.3, "mean_absolute_difference_in_changes_between_members_as_percent_of_their_mean_size": 5.0}, "r²SCAN-D4 against ωB97M-V": {"on_each_member's_sign": {"agree": 14, "disagree": 0}, "on_each_pair's_order": {"agree": 87, "disagree": 0, "too_close_to_tell": 4}, "mean_difference": -0.224, "mean_absolute_difference_as_percent_of_the_mean_size": 2.3, "mean_absolute_difference_in_changes_between_members_as_percent_of_their_mean_size": 7.4}, "B2GP-PLYP-D3(BJ) against ωB97M-V": {"on_each_member's_sign": {"agree": 14, "disagree": 0}, "on_each_pair's_order": {"agree": 86, "disagree": 0, "too_close_to_tell": 5}, "mean_difference": 0.000714, "mean_absolute_difference_as_percent_of_the_mean_size": 0.5, "mean_absolute_difference_in_changes_between_members_as_percent_of_their_mean_size": 5.7}}}, {"quantity": "the threshold at 0 K of dissociative attachment, with the electron on what remains, in eV", "methods_and_checks": ["A threshold is the least energy that an electron has to bring for the parts at rest, with no barrier or resonance calculated, and a negative one means that the step gives out energy. Single points in PySCF, in a triple-zeta basis with diffuse functions (quadruple zeta for CCSD(T)), on ωB97X-D3(BJ) structures, with a shared spin–orbit shift and, unless the value is vertical, zero-point energy. A member may never have been made. Each ion has the lowest form that any start reached. Other isomers weren't searched for, and may lie lower. Thresholds of attachment aren't checked against measurements."], "members": [{"member": "e⁻ + Zr(iPr)(OMe)3 → Zr(OMe)3⁻ + iPr (X = iPr, isopropyl)", "ωB97M-V": 2.41, "PBE0-D3(BJ)": 2.33, "r²SCAN-D4": 2.23, "B2GP-PLYP-D3(BJ)": 2.38}, {"member": "e⁻ + Zr(tBu)(OMe)3 → Zr(OMe)3⁻ + tBu (X = tBu, tert-butyl)", "ωB97M-V": 2.35, "PBE0-D3(BJ)": 2.25, "r²SCAN-D4": 2.16, "B2GP-PLYP-D3(BJ)": 2.36}, {"member": "e⁻ + Zr(CF3)(OMe)3 → Zr(OMe)3⁻ + CF3 (X = CF3, trifluoromethyl)", "ωB97M-V": 3.08, "PBE0-D3(BJ)": 2.87, "r²SCAN-D4": 2.86, "B2GP-PLYP-D3(BJ)": 2.95}, {"member": "e⁻ + Zr(vinyl)(OMe)3 → Zr(OMe)3⁻ + C2H3 (X = vinyl, vinyl)", "ωB97M-V": 3.19, "PBE0-D3(BJ)": 3.11, "r²SCAN-D4": 3.01, "B2GP-PLYP-D3(BJ)": 3.17}, {"member": "e⁻ + ZrPh(OMe)3 → Zr(OMe)3⁻ + Ph (X = Ph)", "ωB97M-V": 3.28, "PBE0-D3(BJ)": 3.19, "r²SCAN-D4": 3.08, "B2GP-PLYP-D3(BJ)": 3.33}, {"member": "e⁻ + Zr(SiH3)(OMe)3 → Zr(OMe)3⁻ + SiH3 (X = SiH3, silyl)", "ωB97M-V": 2.43, "PBE0-D3(BJ)": 2.4, "r²SCAN-D4": 2.31, "B2GP-PLYP-D3(BJ)": 2.4}, {"member": "e⁻ + Zr(SiMe3)(OMe)3 → Zr(OMe)3⁻ + SiMe3 (X = SiMe3, trimethylsilyl)", "ωB97M-V": 2.32, "PBE0-D3(BJ)": 2.25, "r²SCAN-D4": 2.15, "B2GP-PLYP-D3(BJ)": 2.31}, {"member": "e⁻ + ZrCl(OMe)3 → Zr(OMe)3⁻ + Cl (X = Cl)", "ωB97M-V": 4.94, "PBE0-D3(BJ)": 4.92, "r²SCAN-D4": 5.0, "B2GP-PLYP-D3(BJ)": 4.92}, {"member": "e⁻ + Zr(NCO)(OMe)3 → Zr(OMe)3⁻ + NCO (X = NCO, isocyanato)", "ωB97M-V": 4.97, "PBE0-D3(BJ)": 4.97, "r²SCAN-D4": 4.94, "B2GP-PLYP-D3(BJ)": 5.11}, {"member": "e⁻ + Zr(NHMe)(OMe)3 → Zr(OMe)3⁻ + NHMe (X = NHMe, methylamido)", "ωB97M-V": 3.61, "PBE0-D3(BJ)": 3.52, "r²SCAN-D4": 3.46, "B2GP-PLYP-D3(BJ)": 3.6}, {"member": "e⁻ + Zr(NHtBu)(OMe)3 → Zr(OMe)3⁻ + NHtBu (X = NHtBu, tert-butylamido)", "ωB97M-V": 3.76, "PBE0-D3(BJ)": 3.66, "r²SCAN-D4": 3.6, "B2GP-PLYP-D3(BJ)": 3.78}, {"member": "e⁻ + Zr(OMe)4 → Zr(OMe)3⁻ + OCH3 (X = OMe, methoxo)", "ωB97M-V": 4.56, "PBE0-D3(BJ)": 4.44, "r²SCAN-D4": 4.43, "B2GP-PLYP-D3(BJ)": 4.61, "CCSD(T)": 4.53}, {"member": "e⁻ + Zr(OMe)3(OSiMe3) → Zr(OMe)3⁻ + OSiMe3 (X = OSiMe3, trimethylsiloxo)", "ωB97M-V": 5.43, "PBE0-D3(BJ)": 5.3, "r²SCAN-D4": 5.29, "B2GP-PLYP-D3(BJ)": 5.52}, {"member": "e⁻ + Zr(OMe)3(SMe) → Zr(OMe)3⁻ + SMe (X = SMe, methanethiolato)", "ωB97M-V": 3.37, "PBE0-D3(BJ)": 3.36, "r²SCAN-D4": 3.38, "B2GP-PLYP-D3(BJ)": 3.41}], "agreement": {"margin": 0.05, "all methods": {"on_each_member's_sign": {"agree": 14, "disagree": 0}, "on_each_pair's_order": {"agree": 86, "disagree": 1, "too_close_to_tell": 4}}, "PBE0-D3(BJ) against ωB97M-V": {"on_each_member's_sign": {"agree": 14, "disagree": 0}, "on_each_pair's_order": {"agree": 88, "disagree": 0, "too_close_to_tell": 3}, "mean_difference": -0.0807, "mean_absolute_difference_as_percent_of_the_mean_size": 2.3, "mean_absolute_difference_in_changes_between_members_as_percent_of_their_mean_size": 5.0}, "r²SCAN-D4 against ωB97M-V": {"on_each_member's_sign": {"agree": 14, "disagree": 0}, "on_each_pair's_order": {"agree": 88, "disagree": 0, "too_close_to_tell": 3}, "mean_difference": -0.129, "mean_absolute_difference_as_percent_of_the_mean_size": 3.9, "mean_absolute_difference_in_changes_between_members_as_percent_of_their_mean_size": 7.3}, "B2GP-PLYP-D3(BJ) against ωB97M-V": {"on_each_member's_sign": {"agree": 14, "disagree": 0}, "on_each_pair's_order": {"agree": 86, "disagree": 0, "too_close_to_tell": 5}, "mean_difference": 0.0107, "mean_absolute_difference_as_percent_of_the_mean_size": 1.3, "mean_absolute_difference_in_changes_between_members_as_percent_of_their_mean_size": 5.8}}}]}